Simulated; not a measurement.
{"formula": "Sr2TmNbO6", "space_group": "Imm2", "property": "dielectric response", "method": {"name": "r²SCAN perturbation theory, at 0 K", "program": "our DFT code", "known_error": "In our tests against measurements, in r²SCAN, electronic permittivities under 5, in transition metals' compounds, were typically 10% off (4 crystals); in oxides with 4f in the core, three electronic ones were within 7%."}, "notes": ["The indices and the reflectance, at normal incidence, hold well below the gap and above the vibrations, and the polarisability is by Clausius and Mossotti's relation. A single permittivity is a mean over directions, and the single index and the reflectance follow from the mean electronic permittivity. The principal indices are listed lowest first, and the birefringence is their spread.", "Tensors have x along a and y in the plane of a and b, and a Born tensor is that of the atom at its site's listed position, with a row for each direction of the field. An element's sites are numbered in the structure's order.", "The listed frequencies are harmonic, at Γ and transverse, with each degenerate set given once, and a negative one is imaginary. Stability away from Γ wasn't calculated.", "The remaining notes are on the crystal's structure and ground state.", "Tm is calculated as trivalent, with its 4f electrons held in the core, so their moment and levels are left out. Its PAW file is pslibrary's, regenerated with an added f projector that was set by agreement with VASP.", "Tm's empty 4f level may really lie below the conduction band, and narrow the gap.", "The gap in r²SCAN is usually too narrow, unless a real 4f level lies inside it."], "structure": {"cell": {"a": 5.847, "b": 8.267, "c": 5.883}, "sites": [["Sr", "4d", 0, 0.2506, 0], ["Tm", "2a", 0, 0, 0.4759], ["Nb", "2b", 0, 0.5, 0.4731], ["O", "4c", 0.2538, 0, 0.1974], ["O", "4c", 0.2684, 0, 0.7201], ["O", "4d", 0, 0.2611, 0.4546]], "relaxed_in": "r²SCAN", "starting_structure": "a calculated one from the Materials Project"}, "values": {"static_permittivity": null, "electronic_permittivity": 4.18, "ionic_permittivity": null, "refractive_index": 2.04, "principal_refractive_indices": [2.04, 2.045, 2.047], "birefringence": 0.007, "reflectance_below_the_gap": 0.118, "electronic_polarisability_Å3_per_formula_unit": 17.5, "static_permittivity_tensor": null, "electronic_permittivity_tensor": [[4.18, 0, 0], [0, 4.19, 0], [0, 0, 4.16]], "born_charges_e": [{"site": "Sr", "mean": 2.53, "tensor": [[2.52, 0, 0], [0, 2.55, 0.12], [0, 0.12, 2.51]]}, {"site": "Tm", "mean": 4.64, "tensor": [[4.66, 0, 0], [0, 4.66, 0], [0, 0, 4.62]]}, {"site": "Nb", "mean": 6.69, "tensor": [[6.7, 0, 0], [0, 6.73, 0], [0, 0, 6.65]]}, {"site": "O1", "mean": -2.71, "tensor": [[-3.25, 0, 1.41], [0, -1.78, 0], [1.46, 0, -3.11]]}, {"site": "O2", "mean": -2.74, "tensor": [[-3.18, 0, -1.42], [0, -1.83, 0], [-1.37, 0, -3.21]]}, {"site": "O3", "mean": -2.74, "tensor": [[-1.77, 0, 0], [0, -4.63, -0.08], [0, -0.01, -1.82]]}], "infrared_active_frequencies_cm-1": [-161, -146, 8, 39, 79, 89, 101, 127, 172, 183, 185, 190, 290, 298, 298, 385, 392, 573, 581, 584, 612, 613, 858], "permittivity_that_each_adds": null, "other_optical_frequencies_cm-1": [-169, 78, 141, 382], "highest_polar_longitudinal_frequency_cm-1": 858}, "ground_state": {"method": "r²SCAN", "program": "our DFT code", "energy_above_hull_meV_per_atom": 53, "magnetic_order_without_4f_moments": "none"}, "notes_on_the_results": {"notes": ["The static permittivity is too unsure to count as a result. A vibration at Γ is imaginary, at 169i cm⁻¹, so in r²SCAN the crystal would distort, unless zero-point motion or heat holds it. The ions' response holds only at a minimum. Moving the atoms along the vibration at 169i cm⁻¹ would lower the space group to C2. From the electrons and the real vibrations alone, the static permittivity would be 4623 along a, 234 along b and 54.5 along c, with a mean of 1637.", "The lowest optical vibration's kinetic energy is 100% O, and the highest one's 100% O.", "By site, the lowest vibration's kinetic energy is 51% O3, 27% O2 and 21% O1.", "The remaining notes are on the crystal's structure and ground state.", "The crystal's relaxation began in space group Pnn2 with 20 atoms in the primitive cell, and ended within 0.03 Å of the higher symmetry of space group Imm2.", "The crystal lies 53 meV per atom above another structure of this formula, one built by analogy with a form of Sr₂LuNbO₆, in space group P2_1/c."]}, "run_times": {"this_property": ["Our DFT code, r²SCAN DFPT Γ-point phonons, permittivity and Born charges with their ground state (10 atoms, 4×4×4 k-mesh, 4×4×4 k-mesh for the field's response in a reduced basis, 8×8×8 k-mesh for the sum of the electric susceptibility): 3.9 min on 16 vCPUs (Intel Xeon)."]}}